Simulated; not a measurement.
{"material": "amorphous Ga₀.₉Ti₀.₁O₁.₅₅ on InAlAs₂", "family": "amorphous insulators on silicon, germanium and other cubic channels", "design": {"channel": "InAlAs2", "host": "Ga", "guest": "Ti", "share": 0.1, "nitrogen": 0}, "what": "one cell of amorphous Ga₀.₉Ti₀.₁O₁.₅₅", "formula": "Ga42Ti5O73", "method": "Quenched from the melt with the learned potential PET-MAD, which also gave the vibrations, and relaxed with its cell in r²SCAN (our DFT code). The gap with vibrations is from one snapshot, so its difference from the gap at rest is noisy. A gap is at Γ. It passes over one filled level for every 20 anions, and up to as many empty ones that are spread over fewer than ten atoms. The optical permittivity is from r²SCAN in VASP.", "check_against_measurements": {"summary": "This method failed its check, against internal photoemission from one group on 12 channels and photoemission from seven groups on silicon. Between channels, a change in the insulator's conduction edge over the channel's valence edge was 0.68 eV off (root mean square), where 0.5 was allowed and predicting no change gives 0.70. A change of insulator was 0.69 eV off for electrons, against 0.64, and 0.87 for holes, against 0.92. Without silica, both were about twice as far off as predicting no change. Against internal photoemission, the conduction edges of insulators other than silica lay 0.5 eV too low on silicon, on average, and 0.5 eV too high on germanium. Barriers for holes were 0.7 eV too high on average, and Al₂O₃'s and HfO₂'s on silicon 0.9 to 2.3 eV too high. Nine of the alloy channels weren't compared, SiGe among them. The channel's gap, which the barrier for electrons subtracts, is unchecked, as are the density, the permittivity and the bonds.", "properties": {}}, "caveats": ["By our own rule, a cell is partly crystallised if its cations' strongest Bragg peak is over half a perfect crystal's. Glassy ones have 0.15 to 0.4 of it, and some lie between.", "The hybrid's gaps of these glasses can miss those of real films by about 2 eV either way. Silica's is 9.9 eV against a measured 8.9 (Afanas'ev and Stesmans, 2000)."], "quench_ps": 14.4, "partly_crystallised": false, "density_g_cm3": 5.035, "optical_permittivity_zz": 3.636, "gap_ev": {"r2scan": 2.979, "hse06": 4.128, "dielectric_dependent_pbe0": 5.118, "dielectric_dependent_pbe0_with_vibrations": 4.84}, "cations": {"Ga": {"anions_around": 4.548, "median_bond_angstrom": 1.892}, "Ti": {"anions_around": 5.4, "median_bond_angstrom": 1.944}}, "largest_force_left_ev_angstrom": 0.028, "structure_from_learned_potential": {"lattice_angstrom": [[11.262, 0.0, 0.0], [0.0, 11.262, 0.0], [0.0, 0.0, 11.262]], "sites_fractional": [["Ga", 0.1433, 0.4448, 0.7999], ["O", 0.3084, 0.7936, 0.668], ["Ga", 0.8758, 0.7548, 0.0115], ["O", 0.2316, 0.7841, 0.2781], ["O", 0.5405, 0.3387, 0.3401], ["O", 0.1147, 0.9341, 0.1629], ["O", 0.2963, 0.1815, 0.5337], ["Ga", 0.9198, 0.1027, 0.6083], ["O", 0.4213, 0.769, 0.8483], ["Ga", 0.3349, 0.9084, 0.8037], ["O", 0.3961, 0.2256, 0.7381], ["Ti", 0.7431, 0.0244, 0.823], ["O", 0.7088, 0.1038, 0.9515], ["O", 0.4568, 0.5356, 0.6738], ["Ga", 0.1654, 0.2837, 0.5434], ["O", 0.52, 0.2231, 0.0557], ["O", 0.6621, 0.3768, 0.5783], ["O", 0.8965, 0.9482, 0.5857], ["O", 0.6069, 0.3121, 0.8333], ["O", 0.2471, 0.5735, 0.7631], ["O", 0.5258, 0.1413, 0.5035], ["O", 0.811, 0.8629, 0.1275], ["O", 0.8375, 0.2394, 0.5863], ["O", 0.2499, 0.6415, 0.5036], ["O", 0.8537, 0.7226, 0.8447], ["Ga", 0.9517, 0.936, 0.1603], ["Ga", 0.2681, 0.4513, 0.3225], ["O", 0.6738, 0.8735, 0.8336], ["Ga", 0.5864, 0.4975, 0.3152], ["Ga", 0.4615, 0.8212, 0.607], ["Ga", 0.391, 0.5717, 0.119], ["Ti", 0.6287, 0.5686, 0.0117], ["Ga", 0.6578, 0.8706, 0.1876], ["O", 0.1968, 0.0393, 0.3696], ["O", 0.3819, 0.5788, 0.2905], ["O", 0.1492, 0.4436, 0.9814], ["Ga", 0.4774, 0.3108, 0.1899], ["Ga", 0.6748, 0.2676, 0.9799], ["O", 0.4524, 0.9645, 0.679], ["O", 0.7471, 0.452, 0.3159], ["O", 0.434, 0.4803, 0.9278], ["Ga", 0.4459, 0.327, 0.8625], ["Ga", 0.9839, 0.2029, 0.8558], ["O", 0.6393, 0.0331, 0.2427], ["Ga", 0.1269, 0.8953, 0.3361], ["O", 0.0845, 0.8021, 0.7571], ["O", 0.7525, 0.183, 0.3815], ["O", 0.8491, 0.3115, 0.8169], ["Ga", 0.9847, 0.6695, 0.7688], ["O", 0.1085, 0.0942, 0.9106], ["Ga", 0.0195, 0.4252, 0.3488], ["O", 0.9108, 0.0925, 0.1785], ["O", 0.9592, 0.2776, 0.9996], ["O", 0.1183, 0.2781, 0.7876], ["Ga", 0.8551, 0.8736, 0.4528], ["Ga", 0.5524, 0.7929, 0.9399], ["Ga", 0.8143, 0.4146, 0.1712], ["Ga", 0.2312, 0.3264, 0.0533], ["Ga", 0.8725, 0.5957, 0.5369], ["Ga", 0.2421, 0.1637, 0.8168], ["O", 0.0106, 0.6537, 0.6056], ["O", 0.7604, 0.5821, 0.6613], ["Ga", 0.1844, 0.7958, 0.0959], ["Ga", 0.4986, 0.1175, 0.6675], ["Ga", 0.2598, 0.1054, 0.2369], ["O", 0.8053, 0.7172, 0.4534], ["O", 0.9353, 0.3235, 0.254], ["O", 0.5028, 0.6756, 0.0566], ["O", 0.5658, 0.9095, 0.054], ["O", 0.5825, 0.5867, 0.4497], ["O", 0.9032, 0.075, 0.7802], ["O", 0.3305, 0.4036, 0.1628], ["O", 0.2476, 0.6427, 0.0746], ["O", 0.9136, 0.4498, 0.472], ["O", 0.9942, 0.5167, 0.8262], ["O", 0.5509, 0.4761, 0.1507], ["O", 0.2213, 0.0189, 0.7261], ["O", 0.9614, 0.8911, 0.3297], ["O", 0.148, 0.8799, 0.5143], ["Ga", 0.0022, 0.2218, 0.144], ["O", 0.0716, 0.1471, 0.5665], ["Ti", 0.083, 0.9357, 0.8737], ["Ga", 0.8956, 0.4275, 0.9328], ["Ga", 0.0912, 0.559, 0.0934], ["O", 0.6162, 0.7447, 0.2717], ["O", 0.7457, 0.6581, 0.0543], ["Ti", 0.1643, 0.7517, 0.6099], ["Ga", 0.7765, 0.3356, 0.454], ["O", 0.6917, 0.9175, 0.447], ["O", 0.3164, 0.2514, 0.9405], ["O", 0.3565, 0.4125, 0.4646], ["O", 0.4538, 0.8049, 0.4459], ["O", 0.1745, 0.4197, 0.6281], ["O", 0.9296, 0.4977, 0.0834], ["O", 0.6623, 0.1173, 0.7127], ["O", 0.4145, 0.0252, 0.8981], ["O", 0.1204, 0.5198, 0.2577], ["Ga", 0.4012, 0.6044, 0.8217], ["Ga", 0.7622, 0.1419, 0.2228], ["O", 0.378, 0.2062, 0.2846], ["O", 0.6051, 0.7448, 0.6212], ["Ga", 0.7112, 0.7207, 0.7528], ["O", 0.1627, 0.2118, 0.1508], ["Ga", 0.6072, 0.5338, 0.6023], ["O", 0.9588, 0.9072, 0.9679], ["Ga", 0.727, 0.2864, 0.7072], ["Ga", 0.6375, 0.0652, 0.4133], ["Ga", 0.3395, 0.7123, 0.3755], ["Ga", 0.4198, 0.2564, 0.4376], ["O", 0.2148, 0.8733, 0.9427], ["O", 0.7332, 0.4321, 0.9926], ["O", 0.3541, 0.0214, 0.1347], ["O", 0.7361, 0.2709, 0.1345], ["O", 0.6103, 0.641, 0.8585], ["Ga", 0.6302, 0.7509, 0.4332], ["Ti", 0.4729, 0.0511, 0.0403], ["O", 0.1509, 0.3392, 0.3893], ["Ga", 0.3084, 0.5109, 0.5948], ["Ga", 0.2011, 0.0418, 0.5469], ["O", 0.0301, 0.7124, 0.068]]}, "structure_after_r2scan": {"lattice_angstrom": [[11.227, -0.005, 0.242], [-0.005, 11.169, 0.119], [0.242, 0.119, 11.411]], "sites_fractional": [["Ga", 0.1514, 0.4438, 0.8056], ["O", 0.308, 0.7942, 0.6705], ["Ga", 0.8612, 0.7611, 0.995], ["O", 0.2462, 0.7923, 0.2926], ["O", 0.5471, 0.3392, 0.3431], ["O", 0.1009, 0.9178, 0.1607], ["O", 0.298, 0.1826, 0.5329], ["Ga", 0.9234, 0.0989, 0.6065], ["O", 0.4122, 0.7701, 0.8582], ["Ga", 0.3227, 0.9026, 0.8037], ["O", 0.4055, 0.2202, 0.7385], ["Ti", 0.7662, 0.0094, 0.8356], ["O", 0.7296, 0.1022, 0.9527], ["O", 0.4634, 0.5286, 0.6734], ["Ga", 0.17, 0.2905, 0.5471], ["O", 0.5255, 0.2159, 0.0649], ["O", 0.6629, 0.3667, 0.5796], ["O", 0.8959, 0.9411, 0.5983], ["O", 0.613, 0.2943, 0.8326], ["O", 0.2621, 0.565, 0.7692], ["O", 0.5313, 0.1386, 0.5093], ["O", 0.8105, 0.8627, 0.126], ["O", 0.8372, 0.2311, 0.5796], ["O", 0.256, 0.6425, 0.5118], ["O", 0.8434, 0.7025, 0.8361], ["Ga", 0.9399, 0.9279, 0.1881], ["Ga", 0.2709, 0.4534, 0.3282], ["O", 0.6736, 0.8679, 0.8438], ["Ga", 0.5946, 0.4994, 0.317], ["Ga", 0.4654, 0.8245, 0.6134], ["Ga", 0.3692, 0.5954, 0.1339], ["Ti", 0.6197, 0.5604, 0.0096], ["Ga", 0.6504, 0.8749, 0.1824], ["O", 0.1832, 0.0505, 0.367], ["O", 0.3797, 0.5854, 0.2973], ["O", 0.1519, 0.4484, 0.9852], ["Ga", 0.4874, 0.3179, 0.1923], ["Ga", 0.6771, 0.2625, 0.9798], ["O", 0.4543, 0.9637, 0.6907], ["O", 0.7544, 0.4516, 0.3211], ["O", 0.4455, 0.4718, 0.9262], ["Ga", 0.4527, 0.3254, 0.8542], ["Ga", 0.9923, 0.2096, 0.8505], ["O", 0.6426, 0.032, 0.2474], ["Ga", 0.1346, 0.8982, 0.334], ["O", 0.0779, 0.7987, 0.7475], ["O", 0.7554, 0.1825, 0.3767], ["O", 0.861, 0.3144, 0.8043], ["Ga", 0.9806, 0.6634, 0.7605], ["O", 0.1017, 0.0891, 0.918], ["Ga", 0.0202, 0.4188, 0.3439], ["O", 0.9117, 0.0896, 0.1737], ["O", 0.956, 0.2793, 0.9938], ["O", 0.1394, 0.2761, 0.7979], ["Ga", 0.8558, 0.8684, 0.4688], ["Ga", 0.545, 0.7937, 0.9438], ["Ga", 0.8196, 0.411, 0.1783], ["Ga", 0.2459, 0.3405, 0.0542], ["Ga", 0.8756, 0.5894, 0.5346], ["Ga", 0.2553, 0.1526, 0.8314], ["O", 0.0096, 0.6532, 0.599], ["O", 0.7581, 0.5746, 0.6572], ["Ga", 0.1582, 0.8007, 0.0635], ["Ga", 0.5172, 0.1123, 0.6752], ["Ga", 0.2578, 0.1273, 0.2463], ["O", 0.8077, 0.7124, 0.4517], ["O", 0.9415, 0.3179, 0.2484], ["O", 0.4915, 0.6721, 0.0586], ["O", 0.5521, 0.9167, 0.0548], ["O", 0.5848, 0.5859, 0.4501], ["O", 0.925, 0.0795, 0.7727], ["O", 0.3377, 0.4187, 0.1636], ["O", 0.2305, 0.655, 0.0783], ["O", 0.9158, 0.4432, 0.4704], ["O", 0.0017, 0.5154, 0.8285], ["O", 0.5696, 0.4733, 0.1565], ["O", 0.211, 0.0201, 0.7265], ["O", 0.9647, 0.8942, 0.3458], ["O", 0.1548, 0.8864, 0.5152], ["Ga", 0.0065, 0.2192, 0.1317], ["O", 0.0731, 0.1537, 0.5669], ["Ti", 0.0608, 0.9489, 0.8471], ["Ga", 0.8901, 0.4281, 0.9262], ["Ga", 0.0781, 0.5602, 0.0902], ["O", 0.6154, 0.7475, 0.2727], ["O", 0.7257, 0.669, 0.0396], ["Ti", 0.1654, 0.7551, 0.6078], ["Ga", 0.7779, 0.3299, 0.4548], ["O", 0.6967, 0.9157, 0.4516], ["O", 0.3278, 0.2503, 0.9484], ["O", 0.3571, 0.413, 0.4698], ["O", 0.4627, 0.8091, 0.4544], ["O", 0.1709, 0.4252, 0.6312], ["O", 0.9174, 0.4995, 0.0774], ["O", 0.679, 0.1023, 0.7207], ["O", 0.3812, 0.0292, 0.9015], ["O", 0.1148, 0.5199, 0.2502], ["Ga", 0.4164, 0.6013, 0.8226], ["Ga", 0.7633, 0.1444, 0.2199], ["O", 0.3779, 0.2216, 0.2903], ["O", 0.6079, 0.7469, 0.6236], ["Ga", 0.7046, 0.714, 0.7512], ["O", 0.1662, 0.2241, 0.1493], ["Ga", 0.6116, 0.5245, 0.5983], ["O", 0.9143, 0.9098, 0.9149], ["Ga", 0.7353, 0.2765, 0.708], ["Ga", 0.642, 0.0631, 0.4149], ["Ga", 0.3472, 0.7204, 0.387], ["Ga", 0.4272, 0.2582, 0.4433], ["O", 0.1892, 0.8739, 0.9203], ["O", 0.7256, 0.4325, 0.9709], ["O", 0.3435, 0.0319, 0.1438], ["O", 0.7371, 0.2762, 0.1318], ["O", 0.5941, 0.6383, 0.855], ["Ga", 0.6332, 0.7515, 0.4323], ["Ti", 0.4535, 0.057, 0.0372], ["O", 0.1545, 0.3434, 0.3916], ["Ga", 0.3129, 0.5109, 0.602], ["Ga", 0.2001, 0.0465, 0.5484], ["O", 0.0132, 0.7131, 0.044]]}, "run_times": ["r²SCAN and HSE06 on the channel's crystal in our DFT code (8 atoms): 322 s on 16 vCPUs (Intel Xeon).", "melt, quench and vibrations of the glass with PET-MAD, 6 runs (120 atoms): 1,070 to 3,274 s each on 4 vCPUs (AMD EPYC, Intel Xeon).", "r²SCAN relaxation of the glass in our DFT code, 6 runs (120 atoms): 166 to 704 s each on 16 vCPUs (AMD EPYC, Intel Xeon).", "levels of the glass in our DFT code, once with HSE06 and twice with dielectric-dependent PBE0, 6 runs (120 atoms): 421 to 1,448 s each on 16 vCPUs (AMD EPYC, Intel Xeon).", "melt and quench of the insulator on the channel with PET-MAD, 10 runs (263 atoms): 583 to 2,825 s each on 16 vCPUs (AMD EPYC, Intel Xeon).", "r²SCAN relaxation of the stack in our DFT code, 10 runs (263 atoms): 262 to 551 s each on 16 vCPUs (AMD EPYC, Intel Xeon)."]}